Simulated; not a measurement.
{"material": "amorphous Ge₂₅As₁₀Se₆₅", "family": "selector and phase-change alloys", "design": {"base": "Se", "second": "As", "second_percent": 10, "third": "Ge", "third_percent": 25, "fourth": null, "fourth_percent": 0}, "nominal_atomic_percent": {"As": 10.0, "Ge": 25.0, "Se": 65.0}, "method": "A learned potential (a NEP) cooled 6 melts of about 100 atoms (starting temperature 1200 K) at 0.7 K/ps, under 0.3 GPa, and another, PET-MAD, annealed them. r²SCAN+rVV10 then relaxed each glass's atoms and volume at 0 K. The melts were cooled under a load, which was chosen to bring six trial glasses near their measured densities. So fast a quench leaves more disorder than a real glass has, and the composition may really crystallise or unmix. VASP then calculated the cells in r²SCAN+rVV10 at one k-point, without spin. A cell counts as relaxed if no force is over 0.15 eV/Å. A learned potential proposes how the ions follow a strain or a field, and directions in which it slides are pinned. That can leave one cell's modulus a fifth too high. The moduli are Voigt's averages, an upper bound. Neighbours are counted within 0.4 Å of the sum of their covalent radii but not across four-membered rings, and their means are over the atoms. The mean bond length averages each kind of bond's median. The formation energy is from the elements' crystals and molecules, whose runs had their own cutoff and k-meshes, with no correction. The electrons' responses are plain r²SCAN's. The spectrum is of independent electrons on a finer mesh, with the empty bands raised by HSE06's shift. Tauc's line is fitted where α is 100,000 to 400,000 per cm. The index is at 1550 nm, from that spectrum alone. The index leaves out the defects' absorption, below the Tauc gap or under 0.25 eV in r²SCAN. A nearly gapless cell's index can be a fifth from the others'.", "check_against_measurements": {"summary": "Against measurements on chalcogenide films and glasses, this method's mean error, and its root-mean-square error in a change, were: density 3% low and 4% (32 cases, and 1 with no value); Young's modulus 14% low and 20% (32 cases); index 7% high and 11% (18 cases); dielectric constant κ 4% high and 24% (8 cases, and 2 with no value); Tauc gap 22% low and 29% (27 cases). Over amorphous materials of all sorts, they were 1% high and 2% for 50 bond lengths, and 1% high and 13% for 53 coordination numbers. Between like materials the Tauc gap did no better than predicting no change. There were too few cases to judge dielectric constant κ. No formation energy or thermal conductivity was compared.", "properties": {"density": {"bar": "met", "least_change_taken_as_resolved": "10%"}, "Young's modulus": {"bar": "missed, with an error in a change of 20%, against a bar of 13% and 44% for predicting no change", "least_change_taken_as_resolved": "22%"}, "refractive index": {"bar": "missed, with an error in a change of 11%, against a bar of 3.5% and 22% for predicting no change", "least_change_taken_as_resolved": "13%"}, "mean bond length": {"bar": "missed, with an error in a change of 2.7% among films, against a bar of 2% and 22% for predicting no change", "least_change_taken_as_resolved": "4%"}, "mean coordination number": {"bar": "missed, with an error in a change of 13% (15% among films), against a bar of 10% and 69% for predicting no change", "least_change_taken_as_resolved": "17%"}}, "failed": {"Tauc gap, between like materials": "an error in a change of 29%, against a bar of 9% and 24% for predicting no change"}}, "remarks": ["Tauc's line is fitted to the cells' mean r²SCAN spectrum of independent electrons, raised by that much, where α is 100,000 to 400,000 cm⁻¹."], "density_g_per_cm3": {"mean": 4.17, "standard_error": 0.012, "cells": 6}, "youngs_modulus_gpa": {"mean": 13.952, "standard_error": 0.573, "cells": 6}, "refractive_index": {"mean": 2.5, "standard_error": 0.013, "cells": 4}, "static_dielectric_constant": {"mean": 8.566, "standard_error": 0.35, "cells": 4}, "tauc_gap_ev": {"mean": 1.66, "standard_error": 0.037, "cells": 4}, "mean_coordination": {"mean": 2.593, "standard_error": 0.004, "cells": 6}, "mean_bond_length_angstrom": {"mean": 2.391, "standard_error": 0.0, "cells": 6}, "formation_energy_ev_per_atom": {"mean": -0.164, "standard_error": 0.004, "cells": 6}, "reuss_lower_bound_on_youngs_modulus_gpa": 9.889, "neighbours": {"As": {"As": {"number": 0.133, "median_distance_angstrom": 2.565}, "Ge": {"number": 0.15, "median_distance_angstrom": 2.491}, "Se": {"number": 2.7, "median_distance_angstrom": 2.427}}, "Ge": {"As": {"number": 0.06, "median_distance_angstrom": 2.491}, "Se": {"number": 3.887, "median_distance_angstrom": 2.379}}, "Se": {"As": {"number": 0.415, "median_distance_angstrom": 2.427}, "Ge": {"number": 1.495, "median_distance_angstrom": 2.379}, "Se": {"number": 0.097, "median_distance_angstrom": 2.353}}}, "spectrum": {"note": "Near and below the gap it includes the defect states that so fast a quench leaves.", "photon_energy_ev": [0.7, 1.2, 1.7, 2.2, 2.7, 3.2, 3.7, 4.2, 4.7], "epsilon_2": [0.0, 0.03, 0.261, 1.074, 2.938, 4.786, 5.701, 6.097, 6.329]}, "notes_on_the_results": {"remarks": ["HSE06's highest filled and lowest empty levels at Γ, which may be a defect's, lie 1.54, 2.01, 1.13, 2.01 eV apart in the cells. It puts the six levels on each side of the gap 0.57 eV further apart, on average, than r²SCAN does.", "The cells' own indices are 2.509, 2.473, 2.531, 2.486, and those cells' mean density is 4.168 g/cm³."]}, "run_times": ["melt and quench on a learned NEP in LAMMPS, and an anneal on PET-MAD-S 1.6, 6 runs (100 atoms): 809 to 1,262 s each on 4 vCPUs (AMD EPYC, Intel Xeon).", "r²SCAN+rVV10 relaxation in VASP, 6 runs (100 atoms): 317 to 2,302 s each on 16 vCPUs (AMD EPYC, Intel Xeon).", "r²SCAN response to a field in VASP, 4 runs (100 atoms): 1,606 to 3,094 s each on 16 vCPUs (AMD EPYC).", "r²SCAN+rVV10 force constants in VASP, 4 runs (100 atoms): 506 to 665 s each on 16 vCPUs (AMD EPYC, Intel Xeon).", "r²SCAN+rVV10 elastic constants in VASP, 6 runs (100 atoms): 760 to 1,190 s each on 16 vCPUs (AMD EPYC, Intel Xeon).", "HSE06 levels in VASP, 4 runs (100 atoms): 191 to 423 s each on 16 vCPUs (AMD EPYC, Intel Xeon).", "r²SCAN optical spectrum in VASP, 4 runs (100 atoms): 344 to 481 s each on 16 vCPUs (AMD EPYC, Intel Xeon)."]}